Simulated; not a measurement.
{"formula": "YPtAu2", "space_group": "I4/mmm", "property": "optical response and colour of a metal", "method": {"name": "r²SCAN", "program": "dft", "known_error": "In our tests on 21 metals, its reflectance near 633 nm missed the measured one by 4 percentage points in the median, but by 19 to 28 in copper, TiN and AuAl₂, and in an earlier test by 38 in VN."}, "notes": ["The spectrum is that of independent particles, without local fields or spin–orbit coupling. The free electrons' damping isn't calculated, but taken as 0.1 eV. The transitions between bands are smeared by 0.1 eV, and their lifetimes, which would smooth peaks and dips, are left out.", "A reflectance is a flat surface's at normal incidence, and the colour is that of its mirror reflection in daylight. They and ε are means over polarisations. The film is free-standing and has that mean ε, and the sunlight is AM1.5G. The sphere is far smaller than the wavelength, and a value for a range is a mean over photon energy.", "r²SCAN puts the filled d bands of Au too high, so any transitions from them begin too low, in a true metal by some tenths of an eV.", "The lowest plasmon is taken as the first energy at which ε₁ rises through zero with an ε₂ under 2, or under 5 if that zero is sharp. The strongest peak of energy loss can lie far higher. Over 8 eV ε₁ often grazes zero, so the plasmon can be many eV wide, and another zero could have counted. Its energy hasn't been tested against measurement."], "values": {"unscreened_plasma_energy_of_free_electrons_eV": 5.06, "least_unscreened_plasma_energy_over_polarisations_eV": 4.87, "polarisation_of_plasmon_and_onset": "none, as they are those of the mean ε", "lowest_plasmon_eV": 12.05, "interband_onset_eV": null, "reflectance_percent": {"450 nm": 48, "550 nm": 50, "633 nm": 54, "650 nm": 54}, "permittivity_at_633_nm": {"ε1": 2.1, "ε2": 24}, "interband_ε2": {"0.5 eV": 25, "0.75 eV": 19, "1 eV": 11, "1.25 eV": 12, "1.5 eV": 16, "2 eV": 22, "3 eV": 14, "5 eV": 7.9}, "colour_CIELAB": {"L*": 77, "a*": 2, "b*": 3, "C*": 4}, "sunlight_absorbed_by_an_opaque_piece_percent": 47, "daylight_through_a_10_nm_film_percent": 25, "width_of_hyperbolic_range_eV": 0.0, "absorption_of_a_small_sphere_in_water_um2_per_um3": {"400 to 700 nm": 14, "700 to 1350 nm": 7.0}, "mean_interband_ε2_from_800_to_2500_nm": 16}, "structure": {"cell": {"a": 4.113, "c": 8.874}, "sites": [["Y", "2a", 0, 0, 0], ["Pt", "2b", 0, 0, 0.5], ["Au", "4d", 0, 0.5, 0.25]], "relaxed_in": "r²SCAN", "starting_structure": "a calculated one from the Alexandria database"}, "ground_state": {"method": "r²SCAN", "program": "dft", "energy_above_hull_meV_per_atom": 48, "magnetic_order": "none"}, "notes_on_the_results": {"notes": ["The free electrons' plasma energy is 5.06 eV (5.1 across c and 4.9 along c). The mean ε₁ first rises through zero at 1.16 eV, but with an ε₂ of 13 that is too damped to count as a plasmon. The lowest zero that is sharp, or has little loss, is the plasmon at 12.05 eV.", "Up to 8 eV, the mean ε₂ of the transitions between bands has a local peak of 24 at 1.9 eV. It is already over 1 at 0.3 eV, the lowest energy that is looked at, so no onset is given. A clear window, in which it stays under 1 just above the plasmon, is looked for only where the plasmon lies under 5 eV.", "At 633 nm, by axis, ε is 0.01 + 29i across c and 6.4 + 16i along c. Depending on the polarisation, it reflects 59% across c and 45% along c, a contrast of 15 points by the unrounded values.", "Between 0.5 and 5 eV, a small sphere of it in water absorbs with its most prominent peak at 4.92 eV, where its cross-section for each volume is 66 μm² per μm³ and ε is −1.9 + 5.2i for the polarisation that absorbs most. The sphere's plasmon needs ε₁ near −3.5 and a small ε₂.", "From 1.96 eV to 2.48 eV, ε₁ is negative for one polarisation and positive for another, and that is the widest of several such stretches. But to count as hyperbolic it has to be larger in size than ε₂ in both, and no such range is 0.05 eV wide. Within that stretch it comes nearest at 2.08 eV, where ε is −3.3 + 22i across c and 6.8 + 15i along c."]}, "run_times": {"this_property": ["r²SCAN single point with independent-particle optics (4 atoms, 864 k-points, 68 bands, k·p interpolation between the k-points): 40 s on 4 vCPUs (AMD EPYC)."]}}